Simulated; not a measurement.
{"formula": "Li5Pt2H9", "space_group": "I4/mcm", "property": "orbital make-up of the electronic states", "method": {"name": "r²SCAN, with Löwdin's projections of the states", "program": "our DFT code", "known_error": "In our tests on 61 crystals, our DFT code and VASP agreed within 0.05 eV on a centre and 1 point on a share nine times in ten, but another choice of orbitals often changes a share by 10 to 60% of itself, and typically moves a centre by 0.1 eV, or by 0.3 for an early metal's d and 0.7 for a metal's p."}, "notes": ["Our DFT code projects the states on free atoms' orbitals, made orthogonal by Löwdin's method, and our own script averages over energy, so counts and shares are approximate.", "A shell's centre is the mean energy of the middle 80% of its filled states, over all its element's atoms, and its marks are the means around their 10% and 90% points. Its count includes its share of the bonds, so a formally empty shell has one too.", "Energies are from the valence-band top, and states are counted down to −12 eV. A shell may have gaps between its marks, so its centre is a mean and needn't be a level. Weight in a distant band can pull a mark far out, and the centre too.", "The shares of the highest filled and the lowest empty state are means over any states that are degenerate with them. Those within 0.3 eV can differ, since a flatter band nearby can outweigh that state.", "The rest of the states lies in shells that aren't named, such as most elements' outer s, or in no orbital, as between the atoms. Most metals' empty p shells aren't projected on, so their neighbours' counts and shares take in part of that weight.", "These states are calculated without spin–orbit coupling, which would split Pt 5d."], "caution": "The crystal's structure or ground state is in some doubt; see the notes after the results.", "values": {"filled_shells": {"Pt 5d": {"electrons_per_atom": 9.0, "centre_eV": -4.15, "lower_mark_eV": -7.2, "upper_mark_eV": -2.6}, "H 1s": {"electrons_per_atom": 1.3, "centre_eV": -5.17, "lower_mark_eV": -8.2, "upper_mark_eV": -2.2}}, "shares_within_0.3_eV_of_the_valence_band_top_percent": {"H 1s": 41, "Pt 5d": 33, "the rest": 26}, "shares_within_0.3_eV_of_the_conduction_band_bottom_percent": {"H 1s": 50, "Pt 5d": 33, "the rest": 17}, "shares_of_the_highest_filled_state_percent": {"H 1s": 43, "Pt 5d": 35, "the rest": 23}, "shares_of_the_lowest_empty_state_percent": {"H 1s": 50, "Pt 5d": 34, "the rest": 16}}, "structure": {"cell": {"a": 8.314, "c": 8.465}, "sites": [["Li", "4c", 0, 0, 0], ["Li", "16l", 0.149, 0.649, 0.1581], ["Pt", "8h", 0.3421, 0.8421, 0], ["H", "4d", 0, 0.5, 0], ["H", "32m", 0.0743, 0.2283, 0.1353]], "relaxed_in": "r²SCAN", "starting_structure": "a calculated one from the Materials Project"}, "ground_state": {"method": "r²SCAN", "program": "our DFT code", "energy_above_hull_meV_per_atom": 4, "magnetic_order": "none"}, "notes_on_the_results": {"notes": ["The remaining notes are on the crystal's structure and ground state.", "In r²SCAN, a gap as narrow as this crystal's is often half the real one, or less."]}, "run_times": {"this_property": ["Our DFT code, r²SCAN single point with density of states (32 atoms, 5×5×5 k-mesh, 10×10×10 k-mesh for the density of states): 20 s on 16 vCPUs (AMD EPYC)."]}}